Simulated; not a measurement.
{"title": "Ga in place of Si, by its depth in Si(001)-2×1, with its top layer of Sb", "sort": "surface segregation", "process": "epitaxy on Si from the vapour, or its doping, pretreatment or contamination", "equation": "Ga (deep) + Si (shallow) → Ga (shallow) + Si (deep)", "surface": "Si(001)-2×1, with its top layer of Sb: rows of dimers, eight to a cell. It is clean.", "series": [{"series": "surface segregation, as the dopant changes (crystal: Si; face: (001)-2×1; cover: none; top layers: with its top layer of Sb; where the dopant replaces only Si, whose outermost layer is the buried second one)", "what_changes": "the dopant", "here": "Ga"}, {"series": "surface segregation, as the top layers change (dopant: Ga; crystal: Si; face: (001)-2×1; cover: none)", "what_changes": "the top layers", "here": "with its top layer of Sb, where the dopant replaces only Si, whose outermost layer is the buried second one"}], "method": {"slab": "The slab has 14 atomic layers, and was built at the bulk's r²SCAN+rVV10 lattice constants. Its lowest two layers are held, as is the underside's ending of H. The top's reconstruction and cover were chosen, and weren't tested against others. The dopant was relaxed from the lattice's sites. No other form, such as an interstitial, was searched for. For this record DFT relaxed all but the 64 held atoms of the slab's 256 (GaSi₂₀₇Sb₁₆H₃₂), in a periodic cell of 15.37 by 15.37 Å at 90° (2.36 nm²) that is 32.5 Å high.", "dft": "Plane-wave PAW DFT in our DFT code, with a cutoff of 510 eV (around which the plane waves fade out), the single k-point (0.25, 0.25), Gaussian smearing of 0.02 eV and a dipole correction. Structures were converged on r²SCAN+rVV10's own forces, to 0.03 eV/Å unless a doubt says otherwise, by our optimiser, in which a learned potential only chooses the next point. Each energy is then a single point with a search for lower electronic states, magnetic ones included. The values in HSE06-D3(BJ), rev-vdW-DF2 and RPBE are such single points on r²SCAN+rVV10's structures, and not those methods' own minima or saddles. RPBE has no dispersion term, so can put a state that dispersion binds, as it does a large adsorbed molecule, far too high.", "search": "Each slab was relaxed by DFT from the built lattice, with no search for rebuilt forms, so a lower form may exist.", "warnings": "The optimiser's points go through the program's interface for dynamics, which can warn of a trajectory's energy whenever the search jumps to an unrelated structure. A real change of electronic state at a given structure shows against its single point, and is then listed as a doubt."}, "known_errors": ["This sort of step missed our check against measurements. Against 6 measured segregation enthalpies on Si(001) and Ge(001), r²SCAN+rVV10 was off by 0.29 eV on average (53% of their mean size), and too low in 4. On the same structures the error was 0.30 eV (53%) in HSE06-D3(BJ), 0.26 eV (47%) in rev-vdW-DF2, 0.28 eV (51%) in RPBE. Of 9 differences over 0.3 eV between those cases, r²SCAN+rVV10 had the right sign in 8, and was off by 0.39 eV (72%) on average. The references are all one laboratory's, from growth that may not have reached equilibrium, and no compound was checked.", "On our structures, mostly of non-metals, VASP's single points repeated 133 of r²SCAN+rVV10's barriers to 0.008 eV on average (1% of their mean size), and 159 reaction energies to 0.012 eV (1%). A finer k-mesh moved such values by under 0.01 eV on average (under 1%), and by 0.17 eV at most.", "Segregation energies can depend more on the k-mesh than that average, where the dopant gives a carrier. A dopant can also give its carrier to the surface's own states, and its energy then needn't have levelled off by the deep reference's layer.", "Energies are electronic ones, extrapolated to no smearing, with no zero-point, thermal or entropy terms and no spin–orbit coupling. They hold for this slab and coverage, and the slab's size wasn't varied for this case."], "doubts": ["Some of these results are doubtful; see the notes after them."], "values": [{"quantity": "segregation energy to the second atomic layer", "definition": "The neutral slab's energy with the Ga atom there, less that with it in the ninth atomic layer, so it's negative where the shallower site is favoured. There is one Ga atom to 236 Å² of the face, so neither state is the dilute bulk's.", "eV": {"r²SCAN+rVV10": -0.34, "HSE06-D3(BJ)": -0.43, "rev-vdW-DF2": -0.37, "RPBE": -0.46}, "agreement": "The slab's 3 methods with dispersion agree on the sign, and span 0.09 eV, or 26% of r²SCAN+rVV10's value. RPBE, without dispersion, has the same sign as r²SCAN+rVV10."}, {"quantity": "segregation energy to the third atomic layer (between the dimer rows)", "definition": "As for the value before, at this site.", "eV": {"r²SCAN+rVV10": -0.22, "HSE06-D3(BJ)": -0.24, "rev-vdW-DF2": -0.24, "RPBE": -0.3}, "agreement": "The slab's 3 methods with dispersion agree on the sign, and span 0.02 eV, or 9% of r²SCAN+rVV10's value. RPBE, without dispersion, has the same sign as r²SCAN+rVV10."}, {"quantity": "segregation energy to the third atomic layer (under a dimer row)", "definition": "As for the value before, at this site.", "eV": {"r²SCAN+rVV10": 0.08, "HSE06-D3(BJ)": 0.02, "rev-vdW-DF2": 0.11, "RPBE": 0.1}, "agreement": "The slab's 3 methods with dispersion agree on the sign, and span 0.09 eV. RPBE, without dispersion, has the same sign as r²SCAN+rVV10."}, {"quantity": "segregation energy to the fourth atomic layer (between the dimer rows)", "definition": "As for the value before, at this site.", "eV": {"r²SCAN+rVV10": -0.13, "HSE06-D3(BJ)": -0.14, "rev-vdW-DF2": -0.14, "RPBE": -0.19}, "agreement": "The slab's 3 methods with dispersion agree on the sign, and span 0.01 eV, or 8% of r²SCAN+rVV10's value. RPBE, without dispersion, has the same sign as r²SCAN+rVV10."}, {"quantity": "segregation energy to the fourth atomic layer (under a dimer row)", "definition": "As for the value before, at this site.", "eV": {"r²SCAN+rVV10": 0.07, "HSE06-D3(BJ)": 0.03, "rev-vdW-DF2": 0.09, "RPBE": 0.09}, "agreement": "The slab's 3 methods with dispersion agree on the sign, and span 0.06 eV. RPBE, without dispersion, has the same sign as r²SCAN+rVV10."}, {"quantity": "segregation energy to the sixth atomic layer", "definition": "As for the value before, at this site.", "eV": {"r²SCAN+rVV10": -0.02, "HSE06-D3(BJ)": -0.03, "rev-vdW-DF2": -0.01, "RPBE": -0.01}, "agreement": "The slab's 3 methods with dispersion agree on the sign, and span 0.02 eV."}], "notes": ["HSE06-D3(BJ)'s values are less sure, since the program warned of the state “Ga in the second atomic layer”, the state “Ga in the third atomic layer (between the dimer rows)”, the state “Ga in the fourth atomic layer (between the dimer rows)”, the state “Ga in the fourth atomic layer (under a dimer row)”, the state “Ga in the sixth atomic layer” and the state “Ga in the ninth atomic layer” (gap may close).", "rev-vdW-DF2's values are less sure, since the program warned of the state “Ga in the third atomic layer (under a dimer row)” (unconfirmed state).", "RPBE's values are less sure, since the program warned of the state “Ga in the third atomic layer (under a dimer row)” (unconfirmed state)."], "states": {"about": "All of these are r²SCAN+rVV10's, unless a key names another method. An atom's number is its place in the cell, and a bonded neighbour is any atom within about 1.3 times the sum of the covalent radii, which at a saddle can be a mere contact. Bader's charges are left out where their basins were doubtful, and on a slab with covalent bonds between like atoms, where their signs can mislead. Löwdin's are on another scale, and are too positive by the electrons that their orbitals miss, as their mean shows. Atoms' moments are Hirshfeld's. A slab's gap and edges are those of the whole thin slab at its k-points, surface states and underside included, so they aren't the material's own. Those points omit Γ, so they can overstate even the slab's gap, and serve only to compare states. The dipole is the whole cell's, and is positive where its positive end is on top.", "each": [{"state": "Ga in the second atomic layer", "formula": "GaSi₂₀₇Sb₁₆H₃₂", "forms_relaxed_by_dft": 4, "bonded_neighbours_Å": {"Ga23": "Si39 2.37, Si38 2.38, Sb7 2.70, Sb11 2.71"}, "loewdin_charges_e": {"Ga23": -0.2, "mean of all atoms": 0.04}, "moments_muB": {"cell": 1.0, "Sb11": 0.19, "Sb7": 0.18}, "gap_eV": {"r²SCAN+rVV10": 0.21, "HSE06-D3(BJ)": 0.48}, "band_edges_from_the_vacuum_eV": {"r²SCAN+rVV10": {"highest_filled": -5.28, "lowest_empty": -5.07}, "HSE06-D3(BJ)": {"highest_filled": -5.47, "lowest_empty": -4.99}}, "dipole_e_Å": -0.19, "positions_Å": "Sb7 8.24 3.81 25.08; Sb11 8.24 7.71 25.09; Ga23 7.76 5.76 23.27; Si38 5.71 5.77 22.05; Si39 9.62 5.77 21.80"}, {"state": "Ga in the third atomic layer (between the dimer rows)", "formula": "GaSi₂₀₇Sb₁₆H₃₂", "forms_relaxed_by_dft": 2, "bonded_neighbours_Å": {"Ga38": "Si22 2.39, Si23 2.39, Si58 2.44, Si54 2.44"}, "loewdin_charges_e": {"Ga38": -0.23, "mean of all atoms": 0.04}, "moments_muB": {"cell": 0.99}, "gap_eV": {"r²SCAN+rVV10": 0.07, "HSE06-D3(BJ)": 0.21}, "band_edges_from_the_vacuum_eV": {"HSE06-D3(BJ)": {"highest_filled": -5.53, "lowest_empty": -5.32}}, "dipole_e_Å": -0.33, "positions_Å": "Si22 3.69 5.77 23.31; Si23 7.84 5.76 23.31; Ga38 5.77 5.77 22.13; Si54 5.77 3.85 20.62; Si58 5.76 7.68 20.62"}, {"state": "Ga in the third atomic layer (under a dimer row)", "formula": "GaSi₂₀₇Sb₁₆H₃₂", "forms_relaxed_by_dft": 2, "bonded_neighbours_Å": {"Ga39": "Si59 2.37, Si55 2.37, Si24 2.38, Si23 2.39"}, "loewdin_charges_e": {"Ga39": -0.23, "mean of all atoms": 0.04}, "moments_muB": {"cell": 1.0}, "gap_eV": {"r²SCAN+rVV10": 0.14, "HSE06-D3(BJ)": 0.34}, "band_edges_from_the_vacuum_eV": {"r²SCAN+rVV10": {"highest_filled": -5.26, "lowest_empty": -5.12}, "HSE06-D3(BJ)": {"highest_filled": -5.43, "lowest_empty": -5.09}}, "dipole_e_Å": -0.24, "positions_Å": "Si23 7.74 5.76 23.27; Si24 11.49 5.76 23.27; Ga39 9.62 5.77 21.80; Si55 9.61 3.79 20.48; Si59 9.61 7.73 20.48"}, {"state": "Ga in the fourth atomic layer (between the dimer rows)", "formula": "GaSi₂₀₇Sb₁₆H₃₂", "forms_relaxed_by_dft": 2, "bonded_neighbours_Å": {"Ga58": "Si74 2.39, Si75 2.39, Si42 2.42, Si38 2.43"}, "loewdin_charges_e": {"Ga58": -0.22, "mean of all atoms": 0.04}, "moments_muB": {"cell": 0.92}, "gap_eV": {"r²SCAN+rVV10": 0.05, "HSE06-D3(BJ)": 0.16}, "band_edges_from_the_vacuum_eV": {"HSE06-D3(BJ)": {"highest_filled": -5.46, "lowest_empty": -5.3}}, "dipole_e_Å": -0.28, "positions_Å": "Si38 5.77 5.74 22.09; Si42 5.76 9.63 22.09; Ga58 5.77 7.69 20.65; Si74 3.87 7.69 19.19; Si75 7.66 7.68 19.19"}, {"state": "Ga in the fourth atomic layer (under a dimer row)", "formula": "GaSi₂₀₇Sb₁₆H₃₂", "forms_relaxed_by_dft": 2, "bonded_neighbours_Å": {"Ga59": "Si43 2.36, Si76 2.37, Si39 2.37, Si75 2.37"}, "loewdin_charges_e": {"Ga59": -0.25, "mean of all atoms": 0.04}, "moments_muB": {"cell": 0.99}, "gap_eV": {"r²SCAN+rVV10": 0.08, "HSE06-D3(BJ)": 0.23}, "band_edges_from_the_vacuum_eV": {"HSE06-D3(BJ)": {"highest_filled": -5.46, "lowest_empty": -5.23}}, "dipole_e_Å": -0.29, "positions_Å": "Si39 9.60 5.73 21.78; Si43 9.60 9.65 21.78; Ga59 9.61 7.69 20.46; Si75 7.60 7.69 19.20; Si76 11.62 7.69 19.20"}, {"state": "Ga in the sixth atomic layer", "formula": "GaSi₂₀₇Sb₁₆H₃₂", "forms_relaxed_by_dft": 2, "bonded_neighbours_Å": {"Ga87": "Si71 2.37, Si103 2.38, Si75 2.38, Si102 2.39"}, "loewdin_charges_e": {"Ga87": -0.24, "mean of all atoms": 0.04}, "moments_muB": {"cell": 0.87}, "gap_eV": {"r²SCAN+rVV10": 0.04, "HSE06-D3(BJ)": 0.16}, "band_edges_from_the_vacuum_eV": {"HSE06-D3(BJ)": {"highest_filled": -5.47, "lowest_empty": -5.31}}, "dipole_e_Å": -0.28, "positions_Å": "Si71 7.61 3.81 19.20; Si75 7.61 7.71 19.20; Ga87 7.67 5.76 17.84; Si102 5.72 5.77 16.44; Si103 9.62 5.76 16.49"}, {"state": "Ga in the ninth atomic layer", "formula": "GaSi₂₀₇Sb₁₆H₃₂", "forms_relaxed_by_dft": 2, "bonded_neighbours_Å": {"Ga139": "Si123 2.37, Si151 2.38, Si122 2.38, Si155 2.38"}, "loewdin_charges_e": {"Ga139": -0.25, "mean of all atoms": 0.04}, "gap_eV": {"r²SCAN+rVV10": 0.0, "HSE06-D3(BJ)": 0.12}, "band_edges_from_the_vacuum_eV": {"HSE06-D3(BJ)": {"highest_filled": -5.41, "lowest_empty": -5.29}}, "dipole_e_Å": -0.12, "positions_Å": "Si122 5.74 7.69 15.11; Si123 9.64 7.69 15.16; Ga139 7.71 7.69 13.77; Si151 7.69 5.75 12.39; Si155 7.69 9.63 12.39"}]}, "notes_on_the_results": {"doubts": ["As DFT relaxed the state “Ga in the third atomic layer (under a dimer row)”, Sb8–Ga39 and Sb11–Ga39 parted."]}, "run_times": ["a run of our DFT code that needed more memory, 16 runs (256 atoms): 336 to 1,559 s each on 16 vCPUs (AMD EPYC, Intel Xeon).", "r²SCAN+rVV10 relaxation in our DFT code, with the learned potential PET-MAD choosing the steps, 16 runs (256 atoms): 546 to 1,648 s each on 32 vCPUs (AMD EPYC, Intel Xeon).", "r²SCAN+rVV10 single point in our DFT code, with a search for lower electronic states, 16 runs (256 atoms): 440 to 2,201 s each on 16 vCPUs (AMD EPYC, Intel Xeon).", "rev-vdW-DF2 single point in our DFT code, with a search for lower electronic states, 7 runs (256 atoms): 328 to 1,262 s each on 16 vCPUs (AMD EPYC, Intel Xeon).", "RPBE single point in our DFT code, with a search for lower electronic states, 7 runs (256 atoms): 274 to 1,461 s each on 16 vCPUs (AMD EPYC, Intel Xeon).", "HSE06-D3(BJ) single point in our DFT code, with a search for lower electronic states, 7 runs (256 atoms): 40 to 59 s each on one H100."]}